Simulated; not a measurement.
{"title": "HF breaking the Si–Ge back bond of (*Ge)(*GeH)(*Si)Si(OH), on Si₀.₅Ge₀.₅(100), with OH on each dimer's Si and H on its Ge, on alternate sides of the row, at site 2", "sort": "cleavage of a back bond", "process": "chemical etching, by neutral molecules or atoms in a vacuum, with no ions, light or solvent", "equation": "(*Ge)(*GeH)(*Si)Si(OH) + HF(g) → (*GeH)(*Si)SiF(OH) + *GeH", "notation": "A star marks an atom that is bound to the rest of the solid, a dot a dangling bond, and (g) one molecule or atom in the gas.", "surface": "Si₀.₅Ge₀.₅(100), with OH on each dimer's Si and H on its Ge, on alternate sides of the row.", "molecules": ["HF, hydrogen fluoride"], "series": [{"series": "A molecule breaks one of a surface atom's bonds (the proton's relay: none; the surface: Si₀.₅Ge₀.₅(100), with OH on each dimer's Si and H on its Ge, on alternate sides of the row; the site: 2; the bond: to *Ge (a back bond); the atom's end groups: (OH); the atom's bonds to the solid: 3)", "what_changes": "the etchant", "here": "HF"}, {"series": "A molecule breaks one of a surface atom's bonds (the etchant: HF; the surface: Si₀.₅Ge₀.₅(100), with OH on each dimer's Si and H on its Ge, on alternate sides of the row; the site: 2; the bond: to *Ge (a back bond); the atom's end groups: (OH); the atom's bonds to the solid: 3)", "what_changes": "the proton's relay", "here": "none"}, {"series": "A molecule breaks one of a surface atom's bonds (the etchant: HF; the proton's relay: none; the surface: Si₀.₅Ge₀.₅(100), with OH on each dimer's Si and H on its Ge, on alternate sides of the row; the site: 2; the atom's end groups: (OH); the atom's bonds to the solid: 3; the kind of bond: one to the solid)", "what_changes": "the bond", "here": "to *Ge (a back bond)"}, {"series": "A molecule breaks one of a surface atom's bonds (the etchant: HF; the proton's relay: none; the atom's end groups: (OH); the atom's bonds to the solid: 3; the kind of bond: one to the solid)", "what_changes": "the surface and its site, and where an atom has unlike bonds the one that breaks", "here": "Si₀.₅Ge₀.₅(100), with OH on each dimer's Si and H on its Ge, on alternate sides of the row; site 2; (*Ge)(*GeH)(*Si)Si(OH); bond to *Ge (a back bond)"}], "method": {"slab": "The slab was cut from the bulk crystal, with 7 atomic layers and an H-capped back. The lowest 2 layers and their H are held. The best arrangements from annealing with the learned potential PET-MAD-S were at most 0.01 eV lower in DFT. For this record DFT relaxed all but the 32 held atoms of the slab's 84 (Ge₂₈Si₂₈H₂₄O₄), in a periodic cell of 11.07 by 11.07 Å at 90° (1.22 nm²) that is 25 Å high. The cell's sides and the held atoms' places were set beforehand, with our DFT code, another plane-wave PAW code.", "dft": "Plane-wave PAW DFT in VASP 6.6.1, with a cutoff of 500 eV, a 2×2 mesh of k-points shifted from Γ by 0.5 and 0.5 of a step, Gaussian smearing of 0.01 eV and a dipole correction. Each gas is one molecule in a box, at the same cutoff. The PAW datasets are VASP's F_GW_new, Ge_GW, Ge_d, H_GW, O_GW_new and Si, whose projectors are applied in real space on slabs. Of an element's two, the one with the d shell as valence is for its atoms in the bonds that the search named, those that leave, those bound to N, O or F before the step, and a gas's. Structures were converged on r²SCAN+rVV10's own forces, to 0.03 eV/Å unless a doubt says otherwise, by our optimiser, in which a learned potential only chooses the next point. Each energy is then a single point from a fresh start, with its total moment held at a whole number. Where a closed shell on a slab had orbitals that polarise easily, or a narrow gap, a start with opposed moments was tried too, and a triplet if that won, if the gap was narrow or, in r²SCAN+rVV10, if one atom had filled and empty levels close together. A molecule with a small gap was tried at other total moments. Other methods began from r²SCAN+rVV10's moments, and on a slab kept an open shell's total. The lowest state is given, and that search can miss a lower one. The values in HSE06-D3(BJ), rev-vdW-DF2 and RPBE are such single points on r²SCAN+rVV10's structures, and not those methods' own minima or saddles. RPBE has no dispersion term, so can put a state that dispersion binds, as it does a large adsorbed molecule, far too high. Short launches in RPBE start each run, seed its spins, and print the charges of r²SCAN+rVV10's orbitals, which they then hold still. Their energies and forces, of which VASP can warn, aren't used. HSE06's exact exchange is on VASP's coarser grid (PRECFOCK = Fast), which by an estimate puts about 1% of such cases off by 0.02 to 0.05 eV, or over 10% of a small value.", "search": "Paths were searched with the potential PET-MAD (PET-MAD-S 1.6, learned from r²SCAN without spin), with D3(BJ) added. From 1 choice of reacting atoms it relaxed 154 poses with the bonds half made, tried to climb from 4 of them to saddles, and drove the bonds from 16 other starts, and found 18 paths, repeats included. 4 of the lowest paths were then tried in DFT. The record gives one that runs downhill from the gas if there is one, and otherwise the lowest, preferring those without side reactions. Each saddle has a negative curvature in DFT, and was followed down on both sides. A lower path, or another reaction altogether, may exist. Any barrier between the gas and the path's start wasn't searched for in DFT. Beside those counts, a second search from 24 new starts, with another learned potential, offered DFT two further paths. The path that is given came from it. The lowest product was also sought by a second search, from new starts.", "clusters": "A value “on a cluster” is the slab's in HSE06-D3(BJ), plus the named method's less HSE06-D3(BJ)'s on H17FGe6OSi3, which is cut from each structure around the reacting atoms, with H on its 13 cut bonds. A gas is its own cluster. Those runs are PySCF's, all-electron and scalar-relativistic (X2C), with density fitting and no counterpoise correction. The functionals are in x2c-TZVPPall with added diffuse functions, and the VV10 and rVV10 terms are evaluated on densities that were converged without them. Whatever the cluster leaves out, such as most of a molecule's binding by dispersion, stays the hybrid's. As a test of the cut, the change from r²SCAN+rVV10 to HSE06-D3(BJ) in the barrier differs by 0.02 eV between cluster and slab, or 1% of that value. In six steps of deposition, ωB97M-V's values on a cluster lay a mean 0.07 eV (6%) from its values on the whole slab in our DFT code, mostly binding more, and 0.19 eV (25%) for one adsorption.", "zero_point_terms": "They are harmonic, from the vibrations of 13 atoms at and around the reacting bonds, with all the others held. DFT's are from central differences of 0.03 Å, which soften the turning of an X–H, so that a free H₂'s or HF's reads up to about 200i cm⁻¹. "}, "known_errors": ["Where 17 saddles from the same search were set against experiments, mostly for small molecules on silicon and metals, r²SCAN+rVV10's energy from the gas was off by 0.38 eV on average (70% of their mean size), and too low in 16. Against seven measured activation energies of eliminations from silanes, halodisilanes and germanes in the gas, r²SCAN+rVV10 with zero-point terms was off by 0.18 eV on average (8%), and missed our mark on the changes between like reactions (0.28 eV off, or about 100% of their mean size). On those molecules ωB97M-V (7%) and CCSD(T) (5%) met our marks. The highest step of one atom's removal didn't predict the measured activation energies of eight whole etches of Si and SiO₂, and missed our mark. Three of those, all by halogens or their atoms, had a stage for which no path to a stable product was found, and the other five were off by 0.8 eV on average (about 80%). These checks, and any counts of repeated searches, are from calculations in our DFT code, another code. The quickest 26 of 28 steps that were searched afresh in both codes had the same sort of outcome, though in one a search found only a part of the path. Their r²SCAN+rVV10 barriers and other energies differed by a mean 0.018 eV (under 2%), and by at most 0.05 eV but for two reaction energies (0.13 and 0.28 eV), whose searches probably found different products. The other 2 weren't compared.", "In a random 44 steps with a whole barrier, a harder search from another seed moved that by a mean 0.04 eV (3%), and lowered no highest saddle by over 0.05 eV, but in two it found only a barrier 0.3 or 0.5 eV (5 or 48%) higher. Of eight with a partial or stray path, it lowered one by 1.05 eV (75% of those barriers' mean). Of 11 with no barrier, it gave a saddle in one. ", "Energies are electronic ones, extrapolated to no smearing, with no zero-point, thermal or entropy terms and no spin–orbit coupling. They hold for this slab and coverage, and the slab's size wasn't varied for this case."], "doubts": ["The alloy is one random arrangement, with each layer half Ge and every dimer Si–Ge, whereas Ge gathers at a real face."], "reacting_bonds": {"mechanism_searched": "The reacting Si atom gains F, and the Ge atom from which it parts gains H.", "site_and_mechanism": "directly", "bonds_to_form": ["Si49–F85", "Ge41–H86"], "bonds_to_break": ["F85–H86", "Si49–Ge41"]}, "outcome": "One saddle was found on the path.", "values": [{"quantity": "barrier", "definition": "The energy of the saddle less that of the adsorbed complex. The path itself starts 0.04 eV above the latter, and no barrier between those two was calculated.", "eV": {"r²SCAN+rVV10": 1.7, "HSE06-D3(BJ)": 1.89, "rev-vdW-DF2": 1.61, "RPBE": 1.67, "ωB97M-V on a cluster": 1.89}, "agreement": "The slab's 3 methods with dispersion span 0.28 eV, or 16% of r²SCAN+rVV10's value.", "zero_point_term_to_add_eV": {"r²SCAN+rVV10": -0.14}}, {"quantity": "saddle's energy from the gas", "definition": "The energy of the saddle less that of the reactants apart. It's negative where the saddle lies below the gas's level.", "eV": {"r²SCAN+rVV10": 0.98, "HSE06-D3(BJ)": 1.23, "rev-vdW-DF2": 0.93, "RPBE": 1.35, "ωB97M-V on a cluster": 1.26}, "agreement": "The slab's 3 methods with dispersion agree on the sign, and span 0.30 eV, or 31% of r²SCAN+rVV10's value. RPBE, without dispersion, has the same sign as r²SCAN+rVV10.", "zero_point_term_to_add_eV": {"r²SCAN+rVV10": -0.06}}, {"quantity": "reverse barrier", "definition": "The energy of the saddle less that of the path's end.", "eV": {"r²SCAN+rVV10": 1.76, "HSE06-D3(BJ)": 1.8, "rev-vdW-DF2": 1.55, "RPBE": 1.55, "ωB97M-V on a cluster": 2.03}, "agreement": "The slab's 3 methods with dispersion span 0.25 eV, or 14% of r²SCAN+rVV10's value.", "zero_point_term_to_add_eV": {"r²SCAN+rVV10": -0.08}}, {"quantity": "adsorption energy", "definition": "The energy of the adsorbed complex less that of the reactants apart. It's negative where the gas binds, before it reacts. Only places near the reacting sites were searched.", "eV": {"r²SCAN+rVV10": -0.72, "HSE06-D3(BJ)": -0.65, "rev-vdW-DF2": -0.67, "RPBE": -0.32, "ωB97M-V on a cluster": -0.63}, "agreement": "The slab's 3 methods with dispersion agree on the sign, and span 0.07 eV, or 10% of r²SCAN+rVV10's value. RPBE, without dispersion, has the same sign as r²SCAN+rVV10.", "zero_point_term_to_add_eV": {"r²SCAN+rVV10": 0.08}}, {"quantity": "reaction energy", "definition": "The energy of the path's end less that of the reactants apart. It's negative where the step releases energy. The product is the minimum in which this path ends, and may not be the lowest.", "eV": {"r²SCAN+rVV10": -0.79, "HSE06-D3(BJ)": -0.57, "rev-vdW-DF2": -0.62, "RPBE": -0.19, "ωB97M-V on a cluster": -0.76}, "agreement": "The slab's 3 methods with dispersion agree on the sign, and span 0.22 eV, or 28% of r²SCAN+rVV10's value. RPBE, without dispersion, has the same sign as r²SCAN+rVV10.", "zero_point_term_to_add_eV": {"r²SCAN+rVV10": 0.03}}], "rate_constants": {"about": "log₁₀ of rates in s⁻¹ over one saddle at one site, by harmonic transition-state theory. Each takes its method's energies, and r²SCAN+rVV10's quantum vibrations of the atoms that the zero-point terms cover, with those under 50 cm⁻¹ raised to that. The spread is that of the methods with dispersion. It isn't the whole error, since tunnelling, other paths, anharmonic motion and the other atoms' entropy are left out. None is given where a barrier is too low for the theory, or from a molecule that the method binds by under 3kT. They haven't been checked against measurements, and aren't rates of growth or etching.", "tables": [{"of": "From the gas over the saddle. It's for a free site and an ideal gas at 1 Torr, and holds while adsorbed molecules mostly desorb again. None is given where they would mostly fill the site.", "rates": [{"celsius": 25, "log10_per_second": {"r²SCAN+rVV10": null, "HSE06-D3(BJ)": null, "rev-vdW-DF2": null, "RPBE": -19.0, "ωB97M-V on a cluster": -17.5}}, {"celsius": 250, "log10_per_second": {"r²SCAN+rVV10": -6.2, "HSE06-D3(BJ)": -8.6, "rev-vdW-DF2": -5.7, "RPBE": -9.8, "ωB97M-V on a cluster": -8.9}, "spread_in_decades": 3.2}, {"celsius": 600, "log10_per_second": {"r²SCAN+rVV10": -2.6, "HSE06-D3(BJ)": -4.1, "rev-vdW-DF2": -2.3, "RPBE": -4.8, "ωB97M-V on a cluster": -4.2}, "spread_in_decades": 1.9}]}, {"of": "From the adsorbed complex over the saddle. The molecule can desorb instead, so this doesn't rank gases by how readily they react.", "rates": [{"celsius": 25, "log10_per_second": {"r²SCAN+rVV10": -14.0, "HSE06-D3(BJ)": -17.2, "rev-vdW-DF2": -12.4, "RPBE": -13.5, "ωB97M-V on a cluster": -17.3}, "spread_in_decades": 4.9}, {"celsius": 250, "log10_per_second": {"r²SCAN+rVV10": -2.6, "HSE06-D3(BJ)": -4.4, "rev-vdW-DF2": -1.7, "RPBE": -2.4, "ωB97M-V on a cluster": -4.5}, "spread_in_decades": 2.8}, {"celsius": 600, "log10_per_second": {"r²SCAN+rVV10": 3.5, "HSE06-D3(BJ)": 2.4, "rev-vdW-DF2": 4.0, "RPBE": 3.6, "ωB97M-V on a cluster": 2.4}, "spread_in_decades": 1.6}]}, {"of": "Backwards from the path's end over the saddle.", "rates": [{"celsius": 25, "log10_per_second": {"r²SCAN+rVV10": -15.7, "HSE06-D3(BJ)": -16.3, "rev-vdW-DF2": -12.1, "RPBE": -12.0, "ωB97M-V on a cluster": -20.2}, "spread_in_decades": 8.1}, {"celsius": 250, "log10_per_second": {"r²SCAN+rVV10": -3.3, "HSE06-D3(BJ)": -3.7, "rev-vdW-DF2": -1.3, "RPBE": -1.2, "ωB97M-V on a cluster": -5.9}, "spread_in_decades": 4.6}, {"celsius": 600, "log10_per_second": {"r²SCAN+rVV10": 3.3, "HSE06-D3(BJ)": 3.1, "rev-vdW-DF2": 4.5, "RPBE": 4.5, "ωB97M-V on a cluster": 1.8}, "spread_in_decades": 2.7}]}]}, "notes": ["A separate search over sites and conformers found no product of this equation alone that lies more than 0.05 eV below this path's."], "states": {"about": "All of these are r²SCAN+rVV10's, unless a key names another method. An atom's number is its place in the cell, and a bonded neighbour is any atom within about 1.3 times the sum of the covalent radii, which at a saddle can be a mere contact. Energies count from the surface before the step, with any arriving gas far away. An imaginary wavenumber is from DFT's curvature along a direction that the optimiser's model gave, so its size is roughly a lower limit. Stiff vibrations are the harmonic ones above 1300 cm⁻¹, of the atoms around the reacting bonds alone. A slab's gap and edges are those of the whole thin slab at its k-points, surface states and underside included, so they aren't the material's own. Those points omit Γ, so they can overstate even the slab's gap, and serve only to compare states. Where a molecule has no bound empty level, its LUMO is a state of its box. The dipole is the whole cell's, and is positive where its positive end is on top. Bader's charges are left out where their basins were doubtful, and on a slab with covalent bonds between like atoms, where their signs can mislead. Hirshfeld's are on another scale, and are usually several times smaller. ", "in_order": [{"state": "the surface before the step", "is": "a minimum", "lengths_Å": {"Si49–Ge41": 2.39}, "stiff_vibrations_per_cm": [2053, 2065, 3800], "bonded_neighbours_Å": {"Ge41": "Si49 2.39, Ge36 2.44, Ge56 2.45, Ge33 2.45", "Si49": "O73 1.66, Si42 2.36, Ge41 2.39, Ge52 2.47"}, "hirshfeld_charges_e": {"Ge41": -0.01, "Si49": 0.17}, "gap_eV": {"r²SCAN+rVV10": 1.49, "HSE06-D3(BJ)": 1.89}, "band_edges_from_the_vacuum_eV": {"r²SCAN+rVV10": {"highest_filled": -4.72, "lowest_empty": -3.24}, "HSE06-D3(BJ)": {"highest_filled": -4.99, "lowest_empty": -3.1}}, "dipole_e_Å": 0.22}, {"state": "the arriving gas", "is": "a molecule of HF", "lengths_Å": {"F85–H86": 0.92}, "stiff_vibrations_per_cm": [4055], "bonded_neighbours_Å": {"F85": "H86 0.92", "H86": "F85 0.92"}, "hirshfeld_charges_e": {"F85": -0.22, "H86": 0.22}, "homo_lumo_gap_eV": {"r²SCAN+rVV10": 9.72, "HSE06-D3(BJ)": 10.73}}, {"state": "the adsorbed complex", "is": "a minimum off the path, the lowest that was found with the gas whole, which may lie at another site", "energy_eV": -0.72, "lengths_Å": {"F85–H86": 0.97, "H86–O73": 1.55, "F85–H77": 1.88}, "stiff_vibrations_per_cm": [2045, 2081, 3101, 3792], "bonded_neighbours_Å": {"O73": "H74 0.96, Si49 1.70", "H77": "O76 0.97", "F85": "H86 0.97", "H86": "F85 0.97"}, "hirshfeld_charges_e": {"O73": -0.23, "H77": 0.13, "F85": -0.19, "H86": 0.13}, "gap_eV": {"r²SCAN+rVV10": 1.47, "HSE06-D3(BJ)": 1.87}, "dipole_e_Å": 0.2}, {"state": "the path's start", "is": "a minimum", "energy_eV": -0.68, "lengths_Å": {"Si49–F85": 3.73, "Ge41–H86": 4.03, "F85–H86": 0.96, "Si49–Ge41": 2.39}}, {"state": "the saddle", "is": "a saddle", "energy_eV": 0.98, "lengths_Å": {"Si49–F85": 2.06, "Ge41–H86": 1.74, "F85–H86": 1.31, "Si49–Ge41": 2.75}, "angles_deg": {"H86–F85–Si49": 60, "Ge41–Si49–F85": 77, "F85–H86–Ge41": 172, "Si49–Ge41–H86": 40}, "imaginary_wavenumber_per_cm": 806, "stiff_vibrations_per_cm": [2047, 2065, 3767], "bonded_neighbours_Å": {"Ge41": "H86 1.74, Ge56 2.43, Ge36 2.44, Ge33 2.47, Si49 2.75", "Si49": "O73 1.65, H86 1.81, F85 2.06, Si42 2.35, Ge52 2.50, Ge41 2.75", "F85": "Si49 2.06", "H86": "Ge41 1.74, Si49 1.81"}, "hirshfeld_charges_e": {"Ge41": 0.02, "Si49": 0.24, "F85": -0.2, "H86": 0.01}, "gap_eV": {"r²SCAN+rVV10": 1.56, "HSE06-D3(BJ)": 1.96}, "dipole_e_Å": 0.14}, {"state": "the path's end", "is": "a minimum", "energy_eV": -0.79, "lengths_Å": {"Si49–F85": 1.61, "Ge41–H86": 1.54, "F85–H86": 2.23, "Si49–Ge41": 3.65}, "stiff_vibrations_per_cm": [2061, 2070, 2074, 3742], "bonded_neighbours_Å": {"Ge41": "H86 1.54, Ge36 2.41, Ge33 2.41, Ge56 2.43", "Si49": "F85 1.61, O73 1.67, Ge52 2.42, Si42 2.43", "F85": "Si49 1.61", "H86": "Ge41 1.54"}, "hirshfeld_charges_e": {"Ge41": 0.04, "Si49": 0.31, "F85": -0.19, "H86": -0.08}, "gap_eV": {"r²SCAN+rVV10": 1.63, "HSE06-D3(BJ)": 2.04}, "dipole_e_Å": 0.09}]}, "structures": {"about": "Positions in Å of the reacting groups and the atoms that hold them, with the vacuum along +z. The minima and saddles are r²SCAN+rVV10's. The slab is periodic in its plane, so two bonded atoms may be printed a cell apart.", "the path's start": "Ge33 2.73 5.48 12.60; Ge36 5.53 2.77 12.39; Ge41 4.20 4.08 13.96; Si42 6.98 6.83 13.88; Si49 6.01 5.09 15.16; Ge52 7.75 3.34 15.19; Ge56 3.26 2.16 15.15; O73 5.60 5.51 16.71; F85 2.65 5.43 16.75; H86 1.69 5.50 16.77", "the saddle": "Ge33 2.69 5.48 12.59; Ge36 5.57 2.79 12.40; Ge41 4.14 4.01 13.95; Si42 7.03 6.87 13.83; Si49 6.17 5.27 15.31; Ge52 7.75 3.33 15.16; Ge56 3.24 2.11 15.17; O73 6.36 5.37 16.95; F85 4.57 6.53 15.61; H86 4.40 5.39 14.98", "the path's end": "Ge33 2.65 5.50 12.54; Ge36 5.54 2.78 12.36; Ge41 4.08 4.03 13.81; Si42 7.04 6.84 14.02; Si49 6.85 5.24 15.85; Ge52 7.96 3.17 15.23; Ge56 3.26 2.19 15.15; O73 7.97 5.67 17.02; F85 5.49 5.19 16.70; H86 5.01 5.02 14.53"}, "run_times": ["search for the step's paths with the learned potential PET-MAD and D3(BJ) (86 atoms): 2,451 s on 16 vCPUs (AMD EPYC).", "starts for a second search with the learned potential PET-MAD and D3(BJ) (86 atoms): 333 s on 8 vCPUs (AMD EPYC).", "searches for saddles and their ends with a learned potential, and not DFT (86 atoms): 108 s on one shared H100.", "single points on a second search's paths with the learned potential PET-MAD and D3(BJ) (86 atoms): 117 s on 4 vCPUs (AMD EPYC).", "search for the lowest product with the learned potential PET-MAD and D3(BJ) (86 atoms): 279 s on 16 vCPUs (AMD EPYC).", "first guesses at the step's saddles with the learned potential PET-MAD and D3(BJ) (86 atoms): 278 s on 16 vCPUs (AMD EPYC).", "relaxations with a learned potential, and not DFT (86 atoms): 19 s on one shared H100.", "checks of the proposed structures with the learned potential PET-MAD and D3(BJ) (86 atoms): 14 s on 8 vCPUs (Intel Xeon).", "single points of a molecule or a capped cluster in HSE06-D3(BJ), ωB97M-V, r²SCAN+rVV10, in a triple-zeta basis, in PySCF, 4 runs (26 to 28 atoms): 302 to 475 s each on 16 vCPUs (AMD EPYC, Intel Xeon).", "single points of a molecule or a capped cluster in HSE06-D3(BJ), ωB97M-V, r²SCAN+rVV10, in a triple-zeta basis, in PySCF (2 atoms): 10 s on 8 vCPUs (AMD EPYC)."]}